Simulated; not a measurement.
{"formula": "Pb3Zr2TiO9", "space_group": "Cm", "property": "Seebeck coefficient against doping and temperature", "of": {"carriers": "holes"}, "method": {"name": "Boltzmann equation at a constant relaxation time, on r²SCAN's bands with spin–orbit coupling", "program": "The DFT code and BoltzTraP2 26.3.1", "known_error": "In our only tests with gaps over 1 eV in r²SCAN, on three oxides and TiCoSb, whose gaps reach 2.2 eV, it fell short of all 14 measured coefficients, typically by a third. Our checks add no k-points between the lines that a note describes, so a value can occasionally be off by several times what they show, above all where many bands cross near an edge, as in a supercell."}, "notes": ["Each mass is that of one parabolic band with as many holes and the same conductivity or Seebeck coefficient.", "The values without an axis are for grains of all orientations side by side. In so low a symmetry the axes are the conductivity's principal ones, which are found anew at each doping and temperature.", "While one sign of carrier conducts, the coefficient depends on how the relaxation time changes with energy, and not on its length. The second set of values has scattering in proportion to the density of states, which in doped crystals missed measurements by more, nearly always falling short, and sometimes had the wrong sign.", "Doping only moves the Fermi level in the static crystal's bands, which is crude at 10²¹ per cm³. Phonon drag and polarons are left out, and whether the crystal can be so doped or so heated isn't calculated.", "The remaining notes are on the crystal's structure and ground state.", "In a wide-gap oxide of Ti, V, Nb, Ta, Mo or W, the gap in r²SCAN is typically 0 to 15% below the measured edge of absorption, by our tests.", "With spin–orbit coupling a gap in r²SCAN is usually too narrow, so it needn't be nearer the real one than the gap without."], "caution": "Some of these results are doubtful; see the notes after them.", "structure": {"cell": {"a": 5.765, "b": 17.286, "c": 4.225, "beta": 90.87}, "sites": [["Pb", "2a", 0, 0, 0], ["Pb", "4b", -0.0113, 0.3424, -0.0102], ["Zr", "4b", 0.0229, 0.166, 0.4331], ["Ti", "2a", 0.5265, 0, 0.453], ["O", "2a", 0.5393, 0, 0.8726], ["O", "4b", 0.0571, 0.1599, 0.9064], ["O", "4b", 0.2774, 0.4212, 0.3702], ["O", "4b", 0.3041, 0.2434, 0.3782], ["O", "4b", 0.299, 0.0799, 0.3712]], "relaxed_in": "r²SCAN", "starting_structure": "a calculated one from the Materials Project"}, "values": {"net_doping_per_cm3": [1e+18, 1e+19, 1e+20, 1e+21], "seebeck_coefficient_microvolt_per_K": {"300 K": [523, 326, 143, 49], "600 K": [612, 414, 223, 93], "900 K": [678, 480, 287, 132]}, "seebeck_coefficient_with_scattering_by_density_of_states_microvolt_per_K": {"300 K": [479, 283, 104, -2], "600 K": [557, 359, 167, 18], "900 K": [606, 408, 213, 44]}, "seebeck_coefficient_by_axis_microvolt_per_K": {"best conducting": {"300 K": [null, null, 139, 42], "600 K": [614, 416, 225, 86], "900 K": [676, 478, 285, 127]}, "second": {"300 K": [524, 327, 144, 46], "600 K": [601, 403, 210, 84], "900 K": [663, 465, 272, 122]}, "third": {"300 K": [525, 328, 149, 66], "600 K": [631, 434, 245, 114], "900 K": [706, 508, 315, 151]}}, "conductivity_over_relaxation_time_1e18_per_ohm_m_s": {"300 K": [0.038, 0.38, 3.8, 27], "600 K": [0.035, 0.35, 3.4, 26], "900 K": [0.03, 0.3, 2.9, 23]}, "conductivity_over_relaxation_time_by_axis_1e18_per_ohm_m_s": {"best conducting": {"300 K": [null, null, 4.7, 35], "600 K": [0.043, 0.43, 4.2, 33], "900 K": [0.037, 0.37, 3.6, 29]}, "second": {"300 K": [0.046, 0.46, 4.6, 27], "600 K": [0.042, 0.42, 4.0, 26], "900 K": [0.034, 0.34, 3.2, 23]}, "third": {"300 K": [0.021, 0.21, 2.0, 20], "600 K": [0.02, 0.2, 2.0, 20], "900 K": [0.02, 0.2, 1.9, 18]}}, "fermi_level_below_the_valence_band_top_eV": {"300 K": [-0.1, -0.03, 0.05, 0.25], "600 K": [-0.24, -0.12, 0.01, 0.23], "900 K": [-0.42, -0.24, -0.06, 0.19]}, "conductivity_mass_in_electron_masses": {"300 K": [0.74, 0.73, 0.75, 1.0], "600 K": [0.8, 0.81, 0.83, 1.1], "900 K": [0.94, 0.94, 0.96, 1.2]}, "seebeck_mass_in_electron_masses": {"300 K": [1.3, 1.3, 1.2, 1.7], "600 K": [1.3, 1.3, 1.3, 1.6], "900 K": [1.4, 1.4, 1.4, 1.7]}, "highest_power_factor_over_relaxation_time_1e10_W_per_m_K2_s": {"300 K": 7.7, "600 K": 23, "900 K": 40}, "doping_at_that_power_factor_per_cm3": {"300 K": 1e+20, "600 K": 1e+21, "900 K": 1e+21}, "seebeck_coefficient_at_that_power_factor_microvolt_per_K": {"300 K": 145, "600 K": 93, "900 K": 132}, "with_a_coefficient_of_at_least_100_microvolt_per_K": {"highest_power_factor_over_relaxation_time_1e10_W_per_m_K2_s": {"600 K": 22}, "doping_at_that_power_factor_per_cm3": {"600 K": 8e+20}, "seebeck_coefficient_at_that_power_factor_microvolt_per_K": {"600 K": 100}}, "gap_of_these_bands_eV": 2.92}, "ground_state": {"method": "r²SCAN", "program": "dft", "energy_above_hull_meV_per_atom": 27, "magnetic_order": "none"}, "notes_on_the_results": {"notes": ["The bands have a gap of 2.92 eV, against a gap of 3.10 eV without spin–orbit coupling.", "Within 0.3 eV of their top, the valence bands have maxima at the zone-boundary point k = (0.5, 0.5, 0) (2 valleys), at a point near k = (0.44, 0, −0.02) (2 valleys, in one spin–orbit branch, 0.16 eV lower) and at the zone-boundary point k = (0, 0, 0.5) (one valley, 0.26 eV lower). Here k is in the reciprocal axes of the conventional cell. Valleys with a barrier of under 15 meV between them count as one. Where the coupling parts the spins, a valley that is named for a point may lie beside it. Where two bands cross, the interpolation can make the crossing look like a valley.", "The sums count the calculated bands' states within 1.2 eV of the band edges, with BoltzTraP2's limit on the Fermi function's argument (fd._FD_XMAX) set to 60. For the second set, our script finds the mean squared velocity at each energy in bins of 0.005 meV, on up to eight randomly shifted k-meshes.", "BoltzTraP2 interpolated the bands from 1,044 k-points that symmetry leaves distinct, and misses further points near the edges by about 1 meV. The crystal's lattice planes lie up to 8.6 Å apart, so each k-point near a band edge was put on a line of 16 across the zone, at right angles to those planes. As a check, the sums were repeated with lines of half as many, and with a Fourier series that is smoother from one line to the next, each time with other random shifts. That changes the given tables of Seebeck coefficients and conductivities by 4% or less, with a coefficient's size taken as at least 86 μV/K and at most 500. Any that it changes by over 5%, or doesn't give, is null, as is an axis's coefficient wherever its conductivity is. So is any mass or power factor that rests on one, or itself changes by over 10%, or whose best doping isn't settled.", "The highest power factor is sought among the dopings of 10¹⁷ to 10²¹ per cm³ that give the coefficient the carriers' own sign, and leave the Fermi level within 0.5 eV of the gap. At 600 and 900 K it is still rising at one of those limits. At 600 K its coefficient is under 100 μV/K in size, so the carriers' own conduction of heat would leave a poor thermoelectric."]}, "run_times": {"this_property": ["r²SCAN+SOC single point with band energies, 3 runs (15 atoms, 48 k-points): from 48 s (bands at 69 k-points) to 2.9 min (bands at 246 k-points) on 16 vCPUs (Intel Xeon), summing to 5.9 min.", "r²SCAN+SOC single point with band energies, 3 runs (15 atoms, 48 k-points, bands at 204 k-points): 2.7 to 7.0 min each on 16 vCPUs (Intel Xeon), summing to 15 min.", "BoltzTraP2, band interpolation and Boltzmann transport, 3 runs (15 atoms, 26 bands): from 35 s (1,044 irreducible k-points) to 38 s (715 irreducible k-points) on 4 vCPUs (AMD EPYC), summing to 1.8 min.", "BoltzTraP2, band interpolation and search for valleys (15 atoms, 26 bands, 438 irreducible k-points): 7 s on 4 vCPUs (AMD EPYC).", "Together these used 5.8 vCPU-hours."]}}